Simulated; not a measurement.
{"formula": "Sn2GeS4", "space_group": "Cm", "property": "Bader charges", "method": {"name": "r²SCAN+rVV10, with Bader's analysis of the density", "program": "our DFT code", "known_error": "In our tests on over 100 crystals, our DFT code's and VASP's mean charges of an element differed by 0.01 e in the median, and by about 0.3 e at most, in perchlorates, where our DFT code's match a calculation with all the electrons."}, "notes": ["Sites are numbered by element in the order of the structure's list, and are given only where an element's atoms differ by 0.05 e or more.", "A Bader charge is not an oxidation state: in a salt it's usually smaller, and in an alloy it also counts how the atoms share the space.", "Our own script averages the atoms' charges, and gives any maximum of the density on a bond between two like atoms of a non-metal or metalloid to those atoms.", "The values leave out spin–orbit coupling."], "caution": "The crystal's structure or ground state is in some doubt; see the notes after the results.", "values": {"mean_charges_e": {"Sn": 1.07, "Ge": 1.41, "S": -0.89}, "charges_of_unlike_sites_e": {"S1": -0.92, "S2": -0.86, "S3": -0.88}, "mean_basin_volumes_Å3": {"Sn": 25.4, "Ge": 12.8, "S": 30.2}}, "structure": {"cell": {"a": 9.268, "b": 7.533, "c": 6.166, "beta": 119.34}, "sites": [["Sn", "4b", 0, 0.2298, 0], ["Ge", "2a", 0.3647, 0, 0.4625], ["S", "2a", 0.3454, 0, 0.083], ["S", "2a", 0.6079, 0, 0.8245], ["S", "4b", 0.2518, 0.2545, 0.4674]], "relaxed_in": "r²SCAN+rVV10", "starting_structure": "a calculated one from the Alexandria database"}, "ground_state": {"method": "r²SCAN+rVV10", "program": "our DFT code", "energy_above_hull_meV_per_atom": 85, "magnetic_order": "none"}, "notes_on_the_results": {"notes": ["The remaining notes are on the crystal's structure and ground state.", "Another structure of this formula, one built by analogy with a form of Sn₂SiS₄, in space group P2_1/c, lies 63 meV per atom below the crystal.", "At its size, the gap in r²SCAN+rVV10 is typically 20 to 40% too narrow, by our tests, and can be under half the real one."]}, "run_times": {"this_property": ["Our DFT code, r²SCAN+rVV10 single point with Bader charges (7 atoms, 245 k-points): 35 s on 4 vCPUs (Intel Xeon)."]}}